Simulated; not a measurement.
{"title": "Selective deposition: MoCl₅ [molybdenum pentachloride] on a layer of the inhibitor SiMe₂(NMe₂)₂ [bis(dimethylamino)dimethylsilane] on amorphous SiO₂ with 4.1 OH per nm²", "layer": {"each_molecule_binds_by": "SiMe₂(NMe₂)₂ + H* → SiC₄H₁₂N* + C₂H₇N", "molecules_in_the_full_cell": 3, "molecules_per_nm2": 2.1, "note": "The layer is taken as given here, whether or not it would form and last at a process's temperature."}, "notation": "A star marks what is bound to the surface, and an inhibitor's group is written as its formula in square brackets.", "series": [{"series": "Selective deposition: MoCl₅ [molybdenum pentachloride] on a layer of SiMe₂(NMe₂)₂ [bis(dimethylamino)dimethylsilane] on each surface", "what_changes": "the surface"}, {"series": "Selective deposition: each precursor on a layer of SiMe₂(NMe₂)₂ [bis(dimethylamino)dimethylsilane] on amorphous SiO₂ with 4.1 OH per nm²", "what_changes": "the precursor"}, {"series": "Selective deposition: MoCl₅ [molybdenum pentachloride] on a layer of each inhibitor on amorphous SiO₂ with 4.1 OH per nm²", "what_changes": "the inhibitor"}], "method": {"slab": "The slab was cut from a glass that the learned potential PET-MAD-S 1.6 quenched from the melt, and that r²SCAN+rVV10 relaxed to zero stress. Its lower part is held, and the cut bonds there are capped with H or OH. That potential chose which silanols to condense, and annealed the top, and r²SCAN+rVV10 then chose among several forms. Learned potentials proposed the layer's packing. For this record DFT relaxed all but the 34 held atoms of the slab's 152 (Si₃₂C₁₂H₄₅N₃O₆₀), in a periodic cell of 12.05 by 12.04 Å at 91° (1.45 nm²) that is 30 Å high. Those atoms and that height are the full layer's.", "dft": "Plane-wave PAW DFT, with a cutoff of 540 eV (around which the plane waves fade out), the Γ point alone, Gaussian smearing of 0.01 eV and a dipole correction. Each gas is one molecule in a box, at the same cutoff. Structures were converged on r²SCAN+rVV10's own forces, to 0.05 eV/Å, or at worst 0.1, unless a doubt says otherwise, by our optimiser, in which a learned potential only chooses the next point. Each energy is then a single point with a search for lower electronic states, magnetic ones included. The values in HSE06-D3(BJ), optB88-vdW and rev-vdW-DF2 are such single points on r²SCAN+rVV10's structures, and not those methods' own minima or saddles.", "search": "The structures were proposed by the potential PET-MAD (PET-MAD-S 1.6, learned from r²SCAN without spin), with D3(BJ) added. For binding, the whole precursor was dropped on the layer from up to 32 starts, and the lowest were briefly annealed with the layer. A reaction's own start counts as bound too, unless the potential's way in to it has a hump that would hinder it. A lower start behind such a hump is noted, or listed as a reaction if it binds by over 1.8 eV. Each search's energies count from the lowest, in DFT, of a few forms of the layer alone, among them any lower one that it had itself made. These reactions were searched, unless a note says otherwise: the sort that is fastest on the clean face and up to two others, at the roomiest places that the layer leaves, and the likeliest of a few sorts of attack on the inhibitor. For each, the precursor was lowered into the layer from up to 32 starts, held with its bonds half made, and annealed. The lowest structures were climbed to saddles, or scanned along those bonds. Where the top was low, the precursor was also drawn back out by stages, to look for a higher point on its way in. DFT then converged the best path's top and its products, but didn't follow the path between them. A saddle has a negative curvature in DFT along the reacting bonds, and may have soft unstable motions besides. Where none was reached, the top is a structure that springs held, without the springs' energy, which can lie above or below the true saddle. Where the way in has a top too, the values are for the one whose free energy at 500 K is estimated to be higher, and each rate takes whichever is higher by its own method and temperature. A second learned potential also annealed some of the best structures, and its structure is used where DFT found that clearly lower. A lower pose or path, or another reaction altogether, may exist.", "states": "All of these are r²SCAN+rVV10's, unless a key names another method. An atom's number is its place in the cell, and a bonded neighbour is any atom within about 1.3 times the sum of the covalent radii, which at a saddle can be a mere contact. Energies count from the surface before the step, with any arriving gas far away. Atoms' moments are Hirshfeld's. A slab's gap and edges are those of the whole thin slab at its k-points, surface states and underside included, so they aren't the material's own. The dipole is the whole cell's, and is positive where its positive end is on top. The room above a site is the mean distance to the inhibitors' nearest heavy atom from points 1.5, 3 and 4.5 Å above it, each counted up to 6 Å. Positions are those of the precursor and the atoms that hold it, with the vacuum along +z.", "rates": "Rates are by transition-state theory, from each named method's energies on r²SCAN+rVV10's structures, with a value for each temperature. The spread is the range of the methods' logarithms. rev-vdW-DF2 and optB88-vdW are close kin, so their agreement shows little. Gases are ideal, with their translation, rigid rotation, symmetry number and spin. Calculated vibrations are r²SCAN+rVV10's harmonic ones, of the whole molecule and of the surface's light atoms that it engages. A small imaginary one counts as real, and any under 50 cm⁻¹ is raised to that. Vibrations from the clean face are r²SCAN+rVV10's harmonic ones for the same sort of state without the inhibitor, so they leave out any entropy that crowding takes. Estimated vibrations come from a rule of ours, which turns a gas's rigid motions into soft vibrations and is fitted to calculated ones, so their prefactors are only typical ones. On 919 calculated states, most of them outside that fit, it misses the free energy's thermal part by 12% on average (about 13-fold in a rate at 280 °C), and by far more with bulky ligands, so it's shifted to match a like calculated state where there is one. Every site is taken to cover 0.2 nm², to match the calculated one, to ignore its neighbours and to trap each molecule that strikes it while it's empty. Desorption follows from that by detailed balance. “At once” marks a constant over kT/h, about 10¹³ s⁻¹, where this theory fails and no spread is given. A reaction's rate is how fast an unreacted site is converted for good, if that were its only reaction. A product can fall back until its by-product leaves, or until a further step uses it up, which is assumed to take a second. Only the time that a site spends unreacted is counted, so a rate can exceed that step's. The rate includes the wait for a molecule, so it can't exceed the collisions, and methods that all reach that limit may still differ on the barrier. Tunnelling, other conformers and a weakly bound molecule's free gliding are left out, so the spread isn't the whole error. These are single steps on an ideal face, and not rates of growth."}, "known_errors": ["This method's transition states missed our check against measurements: r²SCAN+rVV10 put 18 of 19, mostly of small molecules on silicon and metals, lower against the gas than experiments do, and was off by 0.38 eV on average (76% of their mean size, or 3.7 decades in a rate at 250 °C), and rev-vdW-DF2 by 0.30 eV (59%). A second check judged r²SCAN+rVV10's mean errors by pass marks that we fixed beforehand. Its measurements are mostly of small molecules, and its desorptions mostly of weakly bound ones, near 200 K. The 55 free-energy barriers to desorption from metals were 22% off, mostly too high, which passes, but is no better than guessing one value for all (rev-vdW-DF2 was 30% off, mostly too low, and misses). Without Au and Ag r²SCAN+rVV10's error is 32%, which would miss. The 31 on bare oxides and graphite were 18% off, which passes (rev-vdW-DF2 was 29% off, and misses). The 20 prefactors of desorption were 1.5 decades off, mostly too high, which only just passes, but is no better than guessing one value for all. The 16 free-energy barriers to a first reaction on metals were 26% off, mostly too low, which misses (rev-vdW-DF2 was 26% off, mostly too low, and misses). The 14 free-energy barriers to a layer's decomposition on metals were 51% off, mostly too high, which misses, and is no better than guessing one value for all (rev-vdW-DF2 was 50% off, and misses). The worst was four times too high, in a perfect layer that left its fragments no free site, and 3 more layers gave no value. The 10 chances that a precursor reacts at a collision were 4.2 decades off, too high in 8, which misses, and is no better than guessing one value for all (rev-vdW-DF2 was 4.0 decades off, too high in 8, and misses). About half of those references are our estimates from the dose that saturates a face, whereas the calculation is for its best site. The 12 chances that H₂ or CH₄ reacts at a collision with a metal were 1.6 decades off, too high in 12, which passes (rev-vdW-DF2 was 1.0 decades off, too high in 10, and passes). The 43 full layers' densities were 27% off, which misses. On metals the outcome was right for 42 of 43 molecules that react on heating, and 18 of 27 that leave whole, which misses. Another 5 of its slowest cases hadn't ended. No rate was checked for a precursor of Mo, Ru or Hf, on a native oxide, or for any precursor on a layer.", "The layer is one packing in a small periodic cell, on an ideal slab, and a missing molecule repeats in every cell. A real layer has a range of gaps, and boundaries and dirt, and can spread aside to make room. A co-reactant can also change it, as by hydrolysing a silane's remaining ligands. So these numbers don't say whether a real film grows. No barrier in a layer has been checked against a measurement.", "Forty cases on layers were searched again, from another seed and with twice the effort. In r²SCAN+rVV10, 76 bound states moved by 0.06 eV on average (5% of the binding), and three were lower by 0.2 to 0.9 eV. 126 reactions' tops moved by 0.15 eV (13% of their mean distance from the gas's level): 12 were lower by 0.2 to 1.3 eV, and 14 higher by 0.2 to 1.0. So the fastest rate at 250 °C moved over a hundredfold on 17 of 75 faces. Both searches share their potentials and their rules for sites, and can miss the same path.", "Outside the rates, energies are electronic ones, extrapolated to no smearing, with no zero-point, thermal or entropy terms and no spin–orbit coupling. They hold for this slab and coverage, and the slab's size wasn't varied for this case.", "These are calculated steps on ideal slabs, and no forecast of whether or where a film grows, even where the methods agree. A rule that we built on such steps called 22 of 50 published cases of selective deposition rightly (44%), where always saying “no selectivity” gets 25.", "The SiO₂ slab isn't in its lowest form. The values here count from the slab as it was prepared, unless they say otherwise."], "doubts": ["This is one patch of 1.5 nm² of one glass, whose sites differ from each other and from other patches'. It has strained small rings, and hollows about 5 Å deep."], "on_the_full_layer": {"the_layer_alone": {"room_above_the_roomiest_site_Å": 3.6, "gap_eV": {"r²SCAN+rVV10": 3.87, "HSE06-D3(BJ)": 4.78}, "band_edges_from_the_vacuum_eV": {"r²SCAN+rVV10": {"highest_filled": -5.0, "lowest_empty": -1.13}, "HSE06-D3(BJ)": {"highest_filled": -5.66, "lowest_empty": -0.88}}, "dipole_e_Å": 0.12}, "binding": {"value": {"quantity": "adsorption energy of the whole precursor, which is negative where it binds", "eV": {"r²SCAN+rVV10": -0.99, "HSE06-D3(BJ)": -0.94, "optB88-vdW": -1.03, "rev-vdW-DF2": -0.85}, "agreement": "The slab's 4 methods with dispersion agree on the sign, and span 0.18 eV, or 18% of r²SCAN+rVV10's value."}, "held_by": "bonding of its Mo to an inhibitor's N", "shortest_distances_Å": {"its Mo to an inhibitor's N": 2.49}, "height_of_its_Mo_above_the_undisturbed_layer's_highest_heavy_atom_Å": 2.3, "bader_charge_of_the_bound_molecule_e": -0.22}, "reactions": [{"sort": "exchange of its Cl with the face's O–H", "equation": "O–H* + MoCl₅ → O–MoCl₄* + HCl", "outcome": "DFT converged a saddle, which in the learned potential leads from the whole precursor to the products. On the way in between the inhibitors, the potential found no hump that lay above both its own top of the reaction and a level 1.1 eV under the gas.", "values": [{"quantity": "energy of the saddle, from the layer and the gas apart", "eV": {"r²SCAN+rVV10": 0.15, "HSE06-D3(BJ)": 0.37, "optB88-vdW": 0.13, "rev-vdW-DF2": 0.4}, "agreement": "The slab's 4 methods with dispersion agree on the sign, and span 0.27 eV, or 180% of r²SCAN+rVV10's value."}, {"quantity": "barrier, from the bound precursor to the saddle", "eV": {"r²SCAN+rVV10": 1.15, "HSE06-D3(BJ)": 1.3, "optB88-vdW": 1.16, "rev-vdW-DF2": 1.25}, "agreement": "The slab's 4 methods with dispersion span 0.15 eV, or 13% of r²SCAN+rVV10's value."}, {"quantity": "that top less the same reaction's on the clean face, each from its own reactants apart, in its own cell and at its own best site, which needn't be the same one", "eV": {"r²SCAN+rVV10": 0.57, "HSE06-D3(BJ)": 0.87, "optB88-vdW": 0.75, "rev-vdW-DF2": 0.71}, "agreement": "The slab's 4 methods with dispersion agree on the sign, and span 0.30 eV, or 53% of r²SCAN+rVV10's value."}, {"quantity": "reaction energy with all the products on the surface, from the layer and the gas apart", "eV": {"r²SCAN+rVV10": 0.12, "HSE06-D3(BJ)": 0.29, "optB88-vdW": 0.07, "rev-vdW-DF2": 0.36}, "agreement": "The slab's 4 methods with dispersion agree on the sign, and span 0.29 eV, or 242% of r²SCAN+rVV10's value."}, {"quantity": "reaction energy with its last product in the gas, from the layer and the gas apart", "eV": {"r²SCAN+rVV10": 0.2, "HSE06-D3(BJ)": 0.25, "optB88-vdW": 0.1, "rev-vdW-DF2": 0.33}, "agreement": "The slab's 4 methods with dispersion agree on the sign, and span 0.23 eV, or 115% of r²SCAN+rVV10's value."}], "notes": ["HSE06-D3(BJ)'s values are less sure, since the program warned of the reaction's top and the products on the surface (gap may close)."], "states": [{"state": "the reaction's top", "energy_eV": 0.15, "lengths_Å": {"H95–Cl154": 1.5, "Mo153–O96": 1.99, "O94–H95": 1.29, "H97–O94": 1.01, "Mo153–Cl154": 2.61, "O96–H97": 1.53}, "height_of_its_Mo_above_the_undisturbed_layer's_highest_heavy_atom_Å": -0.6, "bonded_neighbours_Å": {"O94": "H97 1.01, Si72 1.66", "H95": "Cl154 1.50", "O96": "Si74 1.62, Mo153 1.99", "H97": "O94 1.01", "Mo153": "O96 1.99, Cl155 2.27, Cl156 2.29, Cl157 2.33, Cl158 2.36, Cl154 2.61", "Cl154": "H95 1.50, Mo153 2.61"}, "bader_charges_e": {"O94": -1.43, "H95": 0.53, "O96": -1.43, "H97": 0.65, "Mo153": 2.12, "Cl154": -0.51}, "moments_muB": {"cell": 1.0, "Mo153": 1.22, "N127": -0.17}, "gap_eV": {"r²SCAN+rVV10": 0.07, "HSE06-D3(BJ)": 0.27}, "dipole_e_Å": -0.45}, {"state": "the products on the surface", "energy_eV": 0.12, "lengths_Å": {"H95–Cl154": 1.34, "Mo153–O96": 1.96, "O94–H95": 1.64, "H97–O94": 0.99, "Mo153–Cl154": 2.7, "O96–H97": 1.64}, "height_of_its_Mo_above_the_undisturbed_layer's_highest_heavy_atom_Å": -0.6, "bonded_neighbours_Å": {"O94": "H97 0.99, Si72 1.64", "H95": "Cl154 1.34", "O96": "Si74 1.63, Mo153 1.96", "H97": "O94 0.99", "Mo153": "O96 1.96, Cl155 2.26, Cl156 2.29, Cl157 2.33, Cl158 2.36, Cl154 2.70", "Cl154": "H95 1.34, Mo153 2.70"}, "bader_charges_e": {"O94": -1.46, "H95": 0.43, "O96": -1.41, "H97": 0.63, "Mo153": 2.12, "Cl154": -0.4}, "moments_muB": {"cell": 1.0, "Mo153": 1.21, "N127": -0.2}, "gap_eV": {"r²SCAN+rVV10": 0.06, "HSE06-D3(BJ)": 0.33}, "dipole_e_Å": -0.37}, {"state": "the surface without what leaves", "energy_eV": 0.2, "lengths_Å": {"Mo153–O96": 1.85, "H97–O94": 0.97, "O96–H97": 3.31}, "height_of_its_Mo_above_the_undisturbed_layer's_highest_heavy_atom_Å": -0.6, "bonded_neighbours_Å": {"O94": "H97 0.97, Si72 1.63", "O96": "Si74 1.65, Mo153 1.85", "H97": "O94 0.97", "Mo153": "O96 1.85, Cl156 2.27, Cl155 2.27, Cl157 2.32, Cl158 2.34"}, "bader_charges_e": {"O94": -1.46, "O96": -1.31, "H97": 0.62, "Mo153": 2.14}, "moments_muB": {"cell": 1.0, "Mo153": 1.08, "N127": -0.2}, "gap_eV": {"r²SCAN+rVV10": 0.35, "HSE06-D3(BJ)": 0.78}, "dipole_e_Å": -0.26}], "positions_Å": {"the reaction's top": "Si72 8.39 5.97 14.70; Si74 7.39 1.78 14.84; O94 8.88 4.45 15.15; H95 9.56 4.04 16.17; O96 7.33 2.74 16.14; H97 8.10 3.90 15.48; Mo153 7.55 2.46 18.10; Cl154 9.94 3.21 17.36; Cl155 5.38 1.99 18.56; Cl156 8.56 2.17 20.13; Cl157 7.26 4.71 18.63; Cl158 7.96 0.17 17.67"}}, {"sort": "an attack across the Si–O bond that anchors the inhibitor", "equation": "O–[C₄H₁₂NSi]* + MoCl₅ → O–MoCl₄* + [C₄H₁₂NSi]Cl"}], "not_searched": ["The clean face's reaction MoCl₅ → MoCl₄* + Cl* wasn't searched here."], "rates": {"celsius": [250, 400, 550], "gas_pressure_Pa": 10, "log10_collisions_with_a_site_per_second": [4.1, 4.1, 4.0], "the_whole_molecule": {"vibrations": "estimated", "entropy_of_adsorption_J_per_mol_K_at_400_C_and_1_bar": -199, "desorption": {"log10_prefactor_per_second_at_400_C": 18.2, "arrhenius_activation_energy_eV_at_400_C": {"r²SCAN+rVV10": 0.96, "rev-vdW-DF2": 0.83, "optB88-vdW": 1.0, "HSE06-D3(BJ)": 0.91}, "log10_rate_constant_per_second": {"r²SCAN+rVV10": [8.9, 11.0, 12.3], "rev-vdW-DF2": [10.3, 12.1, 13.2], "optB88-vdW": [8.5, 10.7, 12.1], "HSE06-D3(BJ)": [9.5, 11.5, 12.7], "spread": [1.8, 1.4, 1.1]}}, "log10_share_of_sites_taken_if_it_did_not_react": {"r²SCAN+rVV10": [-4.8, -7.0, -8.3], "rev-vdW-DF2": [-6.1, -8.0, -9.1], "optB88-vdW": [-4.4, -6.6, -8.0], "HSE06-D3(BJ)": [-5.3, -7.4, -8.6], "spread": [1.7, 1.4, 1.1]}}, "reactions": [{"equation": "O–H* + MoCl₅ → O–MoCl₄* + HCl", "vibrations": "calculated and from the clean face and estimated", "over_its_transition_state_from_the_bound_molecule": {"log10_prefactor_per_second_at_400_C": 13.2, "arrhenius_activation_energy_eV_at_400_C": {"r²SCAN+rVV10": 1.15, "rev-vdW-DF2": 1.26, "optB88-vdW": 1.17, "HSE06-D3(BJ)": 1.31}, "log10_rate_constant_per_second": {"r²SCAN+rVV10": [2.1, 4.6, 6.2], "rev-vdW-DF2": [1.1, 3.8, 5.5], "optB88-vdW": [2.0, 4.5, 6.1], "HSE06-D3(BJ)": [0.6, 3.4, 5.2], "spread": [1.5, 1.2, 1.0]}}, "log10_reverse_rate_constant_per_second": {"r²SCAN+rVV10": [10.5, 10.5, 10.5], "rev-vdW-DF2": [10.5, 10.5, 10.5], "optB88-vdW": [10.2, 10.3, 10.3], "HSE06-D3(BJ)": [10.1, 10.2, 10.3], "spread": [0.4, 0.3, 0.2]}, "desorption_of_its_by_product": "at once", "log10_chance_that_a_colliding_molecule_reacts_before_it_leaves": {"r²SCAN+rVV10": [-6.8, -6.5, -6.2], "rev-vdW-DF2": [-9.2, -8.3, -7.7], "optB88-vdW": [-6.6, -6.3, -6.0], "HSE06-D3(BJ)": [-8.8, -8.0, -7.5], "spread": [2.6, 2.0, 1.7]}, "log10_rate_per_site_per_second_if_it_were_the_only_reaction": {"r²SCAN+rVV10": [-2.7, -2.4, -2.1], "rev-vdW-DF2": [-5.0, -4.2, -3.6], "optB88-vdW": [-2.4, -2.2, -2.0], "HSE06-D3(BJ)": [-4.7, -3.9, -3.4], "spread": [2.6, 2.0, 1.6]}}, {"equation": "O–[C₄H₁₂NSi]* + MoCl₅ → O–MoCl₄* + [C₄H₁₂NSi]Cl, where the inhibitor's group is in square brackets", "vibrations": "estimated", "over_its_transition_state_from_the_bound_molecule": {"log10_prefactor_per_second_at_400_C": 13.2, "log10_rate_constant_per_second": {"r²SCAN+rVV10": [-11.4, -5.9, -2.4], "rev-vdW-DF2": [-13.1, -7.2, -3.5], "optB88-vdW": [-11.5, -6.0, -2.5], "HSE06-D3(BJ)": [-12.9, -7.1, -3.4], "spread": [1.7, 1.3, 1.1]}}, "log10_rate_per_site_per_second_if_it_were_the_only_reaction": {"r²SCAN+rVV10": [-16.2, -12.9, -10.7], "rev-vdW-DF2": [-19.2, -15.2, -12.6], "optB88-vdW": [-15.9, -12.6, -10.5], "HSE06-D3(BJ)": [-18.2, -14.4, -12.0], "spread": [3.3, 2.6, 2.1]}}]}}, "on_the_layer_with_one_molecule_missing": {"the_layer_alone": {"room_above_the_roomiest_site_Å": 5.0, "gap_eV": {"r²SCAN+rVV10": 3.87, "HSE06-D3(BJ)": 4.79}, "band_edges_from_the_vacuum_eV": {"r²SCAN+rVV10": {"highest_filled": -5.25, "lowest_empty": -1.38}, "HSE06-D3(BJ)": {"highest_filled": -5.95, "lowest_empty": -1.16}}, "dipole_e_Å": -0.1}, "binding": {"origin": "It was proposed on the full layer, and DFT began from that layer's structures less the missing molecule, since the search here had found nothing as low.", "value": {"quantity": "adsorption energy of the whole precursor, which is negative where it binds", "eV": {"r²SCAN+rVV10": -0.81, "HSE06-D3(BJ)": -0.83, "optB88-vdW": -0.85, "rev-vdW-DF2": -0.68}, "agreement": "The slab's 4 methods with dispersion agree on the sign, and span 0.17 eV, or 21% of r²SCAN+rVV10's value."}, "held_by": "bonding of its Mo to an inhibitor's N", "shortest_distances_Å": {"its Mo to an inhibitor's N": 2.46}, "height_of_its_Mo_above_the_undisturbed_layer's_highest_heavy_atom_Å": 1.6, "bader_charge_of_the_bound_molecule_e": -0.17, "notes_on_the_results": {"doubts": ["The precursor binds less strongly here than on the full layer. That layer's pose was tried here too, less the missing molecule, and did worse than there.", "The search met a form of the layer that lies 0.30 eV below the one that it was given, and its energies count from that."]}}, "reactions": [{"sort": "exchange of its Cl with the face's O–H", "equation": "O–H* + MoCl₅ → O–MoCl₄* + HCl", "outcome": "DFT converged a saddle, which in the learned potential leads from the whole precursor to the products. On the way in between the inhibitors, the potential found no hump that lay above both its own top of the reaction and a level 1.1 eV under the gas.", "values": [{"quantity": "energy of the saddle, from the layer and the gas apart", "eV": {"r²SCAN+rVV10": 0.01, "HSE06-D3(BJ)": 0.06, "optB88-vdW": -0.06, "rev-vdW-DF2": 0.23}, "agreement": "The slab's 4 methods with dispersion disagree on the sign, and span 0.29 eV."}, {"quantity": "barrier, from the bound precursor to the saddle", "eV": {"r²SCAN+rVV10": 0.82, "HSE06-D3(BJ)": 0.88, "optB88-vdW": 0.79, "rev-vdW-DF2": 0.91}, "agreement": "The slab's 4 methods with dispersion span 0.12 eV, or 15% of r²SCAN+rVV10's value."}, {"quantity": "that top less the same reaction's on the clean face, each from its own reactants apart, in its own cell and at its own best site, which needn't be the same one", "eV": {"r²SCAN+rVV10": 0.43, "HSE06-D3(BJ)": 0.56, "optB88-vdW": 0.56, "rev-vdW-DF2": 0.54}, "agreement": "The slab's 4 methods with dispersion agree on the sign, and span 0.13 eV, or 30% of r²SCAN+rVV10's value."}, {"quantity": "reaction energy with all the products on the surface, from the layer and the gas apart", "eV": {"r²SCAN+rVV10": -0.41, "HSE06-D3(BJ)": -0.51, "optB88-vdW": -0.59, "rev-vdW-DF2": -0.27}, "agreement": "The slab's 4 methods with dispersion agree on the sign, and span 0.32 eV, or 78% of r²SCAN+rVV10's value."}, {"quantity": "reaction energy with its last product in the gas, from the layer and the gas apart", "eV": {"r²SCAN+rVV10": -0.09, "HSE06-D3(BJ)": -0.17, "optB88-vdW": -0.21, "rev-vdW-DF2": 0.03}, "agreement": "The slab's 4 methods with dispersion lie on both sides of zero, and span 0.24 eV, about a value near zero."}], "states": [{"state": "the reaction's top", "energy_eV": 0.01, "lengths_Å": {"H93–Cl137": 1.41, "Mo136–O92": 2.04, "O92–H93": 1.42, "Mo136–Cl137": 2.68}, "height_of_its_Mo_above_the_undisturbed_layer's_highest_heavy_atom_Å": -1.2, "bonded_neighbours_Å": {"O92": "Si71 1.64, Mo136 2.04", "H93": "Cl137 1.41", "Mo136": "O92 2.04, Cl141 2.25, Cl140 2.27, Cl138 2.32, Cl139 2.37, Cl137 2.68", "Cl137": "H93 1.41, Mo136 2.68"}, "bader_charges_e": {"O92": -1.41, "H93": 0.47, "Mo136": 2.09, "Cl137": -0.46}, "moments_muB": {"cell": 1.0, "Mo136": 1.25, "N128": -0.31}, "gap_eV": {"r²SCAN+rVV10": 0.14, "HSE06-D3(BJ)": 0.75}, "dipole_e_Å": -0.22}, {"state": "the products on the surface", "energy_eV": -0.41, "lengths_Å": {"H93–Cl137": 1.29, "Mo136–O92": 1.85, "O92–H93": 6.11, "Mo136–Cl137": 5.78}, "height_of_its_Mo_above_the_undisturbed_layer's_highest_heavy_atom_Å": -1.5, "bonded_neighbours_Å": {"O92": "Si71 1.65, Mo136 1.85", "H93": "Cl137 1.29", "Mo136": "O92 1.85, Cl140 2.26, Cl141 2.26, Cl138 2.31, Cl139 2.37", "Cl137": "H93 1.29"}, "bader_charges_e": {"O92": -1.32, "H93": 0.35, "Mo136": 2.13, "Cl137": -0.36}, "moments_muB": {"cell": 1.0, "Mo136": 1.09, "N128": -0.22}, "gap_eV": {"r²SCAN+rVV10": 0.24, "HSE06-D3(BJ)": 0.68}, "dipole_e_Å": -0.46}, {"state": "the surface without what leaves", "energy_eV": -0.09, "lengths_Å": {"Mo136–O92": 1.85}, "height_of_its_Mo_above_the_undisturbed_layer's_highest_heavy_atom_Å": -1.5, "bonded_neighbours_Å": {"O92": "Si71 1.65, Mo136 1.85", "Mo136": "O92 1.85, Cl140 2.26, Cl141 2.26, Cl138 2.31, Cl139 2.36"}, "bader_charges_e": {"O92": -1.31, "Mo136": 2.14}, "moments_muB": {"cell": 1.0, "Mo136": 1.09, "N128": -0.21}, "gap_eV": {"r²SCAN+rVV10": 0.25, "HSE06-D3(BJ)": 0.66}, "dipole_e_Å": -0.28}], "positions_Å": {"the reaction's top": "Si71 10.25 0.64 14.49; O92 11.05 0.76 15.92; H93 12.36 0.24 16.05; Mo136 10.74 -0.09 17.75; Cl137 13.23 -0.53 16.84; Cl138 11.64 1.69 18.94; Cl139 9.90 -1.98 16.58; Cl140 11.30 -1.54 19.41; Cl141 8.65 0.59 18.20"}, "notes_on_the_results": {"doubts": ["The search met a form of the layer that lies 0.30 eV below the one that it was given, and its energies count from that."]}}, {"sort": "an attack across the Si–O bond that anchors the inhibitor", "equation": "O–[C₄H₁₂NSi]* + MoCl₅ → O–MoCl₄* + [C₄H₁₂NSi]Cl", "outcome": "DFT converged a saddle, which in the learned potential leads from the whole precursor to the products. On the way in between the inhibitors, the potential found no hump that lay above both its own top of the reaction and a level 1.1 eV under the gas.", "values": [{"quantity": "energy of the saddle, from the layer and the gas apart", "eV": {"r²SCAN+rVV10": 1.42, "HSE06-D3(BJ)": 1.58, "optB88-vdW": 1.24, "rev-vdW-DF2": 1.51}, "agreement": "The slab's 4 methods with dispersion agree on the sign, and span 0.34 eV, or 24% of r²SCAN+rVV10's value."}, {"quantity": "barrier, from the bound precursor to the saddle", "eV": {"r²SCAN+rVV10": 2.23, "HSE06-D3(BJ)": 2.41, "optB88-vdW": 2.1, "rev-vdW-DF2": 2.19}, "agreement": "The slab's 4 methods with dispersion span 0.31 eV, or 14% of r²SCAN+rVV10's value."}, {"quantity": "reaction energy with all the products on the surface, from the layer and the gas apart", "eV": {"r²SCAN+rVV10": -0.3, "HSE06-D3(BJ)": -0.42, "optB88-vdW": -0.5, "rev-vdW-DF2": -0.23}, "agreement": "The slab's 4 methods with dispersion agree on the sign, and span 0.27 eV, or 90% of r²SCAN+rVV10's value."}, {"quantity": "reaction energy with its last product in the gas, from the layer and the gas apart", "eV": {"r²SCAN+rVV10": 0.13, "HSE06-D3(BJ)": 0.17, "optB88-vdW": 0.19, "rev-vdW-DF2": 0.23}, "agreement": "The slab's 4 methods with dispersion agree on the sign, and span 0.10 eV, or 77% of r²SCAN+rVV10's value."}], "notes": ["HSE06-D3(BJ)'s values are less sure, since the program warned of the surface without what leaves (gap may close)."], "states": [{"state": "the reaction's top", "energy_eV": 1.42, "lengths_Å": {"Si118–Cl137": 2.32, "Mo136–O99": 2.28, "Si118–O99": 2.08, "Mo136–Cl137": 2.51}, "height_of_its_Mo_above_the_undisturbed_layer's_highest_heavy_atom_Å": -1.2, "bonded_neighbours_Å": {"O99": "Si79 1.64, Si118 2.08, Mo136 2.28", "Si118": "N128 1.76, C119 1.87, C123 1.88, O99 2.08, Cl137 2.32", "Mo136": "O99 2.28, O80 2.37, Cl141 2.30, Cl140 2.31, Cl138 2.31, Cl139 2.33, Cl137 2.51", "Cl137": "Si118 2.32, Mo136 2.51"}, "bader_charges_e": {"O99": -1.51, "Si118": 2.99, "Mo136": 2.13, "Cl137": -0.61}, "moments_muB": {"cell": 1.0, "Mo136": 0.95}, "gap_eV": {"r²SCAN+rVV10": 0.19, "HSE06-D3(BJ)": 0.64}, "dipole_e_Å": -0.76}, {"state": "the products on the surface", "energy_eV": -0.3, "lengths_Å": {"Si118–Cl137": 2.08, "Mo136–O99": 1.9, "Si118–O99": 4.57, "Mo136–Cl137": 4.92}, "height_of_its_Mo_above_the_undisturbed_layer's_highest_heavy_atom_Å": -1.4, "bonded_neighbours_Å": {"O99": "Si79 1.64, Mo136 1.90", "Si118": "N128 1.75, C123 1.85, C119 1.85, Cl137 2.08", "Mo136": "O99 1.90, O80 2.49, Cl141 2.23, Cl140 2.26, Cl138 2.34, Cl139 2.34", "Cl137": "Si118 2.08"}, "bader_charges_e": {"O99": -1.31, "Si118": 3.01, "Mo136": 2.19, "Cl137": -0.8}, "moments_muB": {"cell": 1.0, "Mo136": 0.9}, "gap_eV": {"r²SCAN+rVV10": 0.08, "HSE06-D3(BJ)": 0.56}, "dipole_e_Å": -0.7}, {"state": "the surface without what leaves", "energy_eV": 0.13, "lengths_Å": {"Mo136–O99": 1.82}, "height_of_its_Mo_above_the_undisturbed_layer's_highest_heavy_atom_Å": -1.8, "bonded_neighbours_Å": {"O99": "Si79 1.64, Mo136 1.82", "Mo136": "O99 1.82, Cl141 2.25, Cl140 2.25, Cl139 2.33, Cl138 2.39"}, "bader_charges_e": {"O99": -1.3, "Mo136": 2.16}, "moments_muB": {"cell": 1.0, "Mo136": 1.08, "N110": -0.23}, "gap_eV": {"r²SCAN+rVV10": 0.15, "HSE06-D3(BJ)": 0.31}, "dipole_e_Å": -0.58}], "notes_on_the_results": {"doubts": ["The search met a form of the layer that lies 0.30 eV below the one that it was given, and its energies count from that."]}}], "not_searched": ["The clean face's reaction MoCl₅ → MoCl₄* + Cl* wasn't searched here."], "rates": {"celsius": [250, 400, 550], "gas_pressure_Pa": 10, "log10_collisions_with_a_site_per_second": [4.1, 4.1, 4.0], "the_whole_molecule": {"vibrations": "estimated", "entropy_of_adsorption_J_per_mol_K_at_400_C_and_1_bar": -186, "desorption": {"log10_prefactor_per_second_at_400_C": 17.6, "arrhenius_activation_energy_eV_at_400_C": {"r²SCAN+rVV10": 0.77, "rev-vdW-DF2": 0.64, "optB88-vdW": 0.82, "HSE06-D3(BJ)": 0.79}, "log10_rate_constant_per_second": {"r²SCAN+rVV10": [10.1, 11.8, 12.8], "rev-vdW-DF2": [11.3, 12.8, "at once"], "optB88-vdW": [9.7, 11.5, 12.6], "HSE06-D3(BJ)": [9.9, 11.7, 12.7], "spread": [1.6, 1.3, null]}}, "log10_share_of_sites_taken_if_it_did_not_react": {"r²SCAN+rVV10": [-6.0, -7.7, -8.8], "rev-vdW-DF2": [-7.2, -8.7, -9.6], "optB88-vdW": [-5.5, -7.4, -8.5], "HSE06-D3(BJ)": [-5.8, -7.6, -8.7], "spread": [1.7, 1.3, 1.1]}}, "reactions": [{"equation": "O–H* + MoCl₅ → O–MoCl₄* + HCl", "vibrations": "calculated and from the clean face and estimated", "over_its_transition_state_from_the_bound_molecule": {"log10_prefactor_per_second_at_400_C": 13.2, "arrhenius_activation_energy_eV_at_400_C": {"r²SCAN+rVV10": 0.83, "rev-vdW-DF2": 0.92, "optB88-vdW": 0.79, "HSE06-D3(BJ)": 0.89}, "log10_rate_constant_per_second": {"r²SCAN+rVV10": [5.3, 7.0, 8.1], "rev-vdW-DF2": [4.4, 6.3, 7.6], "optB88-vdW": [5.6, 7.3, 8.4], "HSE06-D3(BJ)": [4.7, 6.6, 7.8], "spread": [1.2, 1.0, 0.8]}}, "log10_reverse_rate_constant_per_second": {"r²SCAN+rVV10": [7.4, 8.3, 8.8], "rev-vdW-DF2": [6.6, 7.6, 8.3], "optB88-vdW": [6.4, 7.5, 8.2], "HSE06-D3(BJ)": [6.0, 7.2, 7.9], "spread": [1.4, 1.1, 0.9]}, "desorption_of_its_by_product": {"log10_prefactor_per_second_at_400_C": 14.3, "arrhenius_activation_energy_eV_at_400_C": {"r²SCAN+rVV10": 0.21, "rev-vdW-DF2": 0.2, "optB88-vdW": 0.27, "HSE06-D3(BJ)": 0.23}, "log10_rate_constant_per_second": {"r²SCAN+rVV10": [12.3, 12.8, 13.0], "rev-vdW-DF2": [12.4, 12.8, 13.1], "optB88-vdW": [11.7, 12.3, 12.6], "HSE06-D3(BJ)": [12.1, 12.6, 12.9], "spread": [0.7, 0.5, 0.5]}}, "log10_chance_that_a_colliding_molecule_reacts_before_it_leaves": {"r²SCAN+rVV10": [-4.9, -4.8, -4.7], "rev-vdW-DF2": [-6.9, -6.4, -6.0], "optB88-vdW": [-4.1, -4.2, -4.2], "HSE06-D3(BJ)": [-5.3, -5.1, -4.9], "spread": [2.8, 2.2, 1.8]}, "log10_rate_per_site_per_second_if_it_were_the_only_reaction": {"r²SCAN+rVV10": [-0.7, -0.7, -0.6], "rev-vdW-DF2": [-2.8, -2.3, -2.0], "optB88-vdW": [0.1, -0.1, -0.2], "HSE06-D3(BJ)": [-1.1, -1.0, -0.9], "spread": [2.9, 2.2, 1.8]}}, {"equation": "O–[C₄H₁₂NSi]* + MoCl₅ → O–MoCl₄* + [C₄H₁₂NSi]Cl, where the inhibitor's group is in square brackets", "vibrations": "estimated", "over_its_transition_state_from_the_bound_molecule": {"log10_prefactor_per_second_at_400_C": 13.2, "log10_rate_constant_per_second": {"r²SCAN+rVV10": [-8.8, -3.9, -0.8], "rev-vdW-DF2": [-8.5, -3.7, -0.6], "optB88-vdW": [-7.5, -2.9, 0.0], "HSE06-D3(BJ)": [-10.5, -5.3, -1.9], "spread": [3.0, 2.4, 1.9]}}, "log10_rate_per_site_per_second_if_it_were_the_only_reaction": {"r²SCAN+rVV10": [-14.8, -11.6, -9.6], "rev-vdW-DF2": [-15.7, -12.3, -10.1], "optB88-vdW": [-13.1, -10.3, -8.5], "HSE06-D3(BJ)": [-16.3, -12.8, -10.6], "spread": [3.2, 2.5, 2.1]}}]}}, "run_times": ["annealing of the layer with the learned potential PET-MAD and D3(BJ), 2 runs (135 to 152 atoms): 984 to 1,276 s each on 16 vCPUs (AMD EPYC).", "search for the precursor's poses on the layer with the learned potential PET-MAD and D3(BJ), 2 runs (141 to 158 atoms): 1,005 to 1,089 s each on 16 vCPUs (AMD EPYC).", "search for the precursor's reaction in the layer with the learned potential PET-MAD and D3(BJ), 4 runs (141 to 158 atoms): 3,043 to 3,705 s each on 16 vCPUs (AMD EPYC).", "r²SCAN+rVV10 relaxation of a molecule in the DFT code, with the learned potential PET-MAD choosing the steps, 4 runs (2 to 19 atoms): 15 to 104 s each on 8 vCPUs (AMD EPYC).", "r²SCAN+rVV10 single point of a molecule in the DFT code, with a search for lower electronic states, 4 runs (2 to 19 atoms): 16 to 89 s each on 8 vCPUs (AMD EPYC).", "r²SCAN+rVV10 relaxation, with the learned potential PET-MAD choosing the steps, 23 runs (122 to 158 atoms): 20 to 830 s each on 16 vCPUs (AMD EPYC, Intel Xeon).", "anneals by molecular dynamics, and relaxations with a learned potential, and not DFT, 7 runs (141 to 158 atoms): 67 to 183 s each on one shared H100.", "r²SCAN+rVV10 single point, with a search for lower electronic states, 17 runs (122 to 158 atoms): 67 to 1,041 s each on 16 vCPUs (AMD EPYC, Intel Xeon).", "r²SCAN+rVV10 search for a saddle in the DFT code, with the learned potential PET-MAD choosing the steps, 6 runs (141 to 158 atoms): 328 to 703 s each on 16 vCPUs (AMD EPYC).", "rev-vdW-DF2 single point, with a search for lower electronic states, 3 runs (135 to 152 atoms): 52 to 363 s each on 16 vCPUs (AMD EPYC, Intel Xeon).", "optB88-vdW single point, with a search for lower electronic states, 3 runs (135 to 152 atoms): 47 to 637 s each on 16 vCPUs (AMD EPYC, Intel Xeon).", "HSE06-D3(BJ) single point, with a search for lower electronic states (152 atoms): 14 s on one H200.", "rev-vdW-DF2 single point of a molecule in the DFT code, with a search for lower electronic states, 4 runs (2 to 19 atoms): 15 to 63 s each on 8 vCPUs (AMD EPYC).", "optB88-vdW single point of a molecule in the DFT code, with a search for lower electronic states, 4 runs (2 to 19 atoms): 11 to 67 s each on 8 vCPUs (AMD EPYC).", "HSE06-D3(BJ) single point of a molecule in the DFT code, with a search for lower electronic states, 2 runs (6 to 19 atoms): 14 to 16 s each on one H200.", "HSE06-D3(BJ) single point of a molecule in the DFT code, with a search for lower electronic states, 2 runs (2 to 19 atoms): 14 to 90 s each on 8 vCPUs (AMD EPYC).", "rev-vdW-DF2 single points on 7 structures in the DFT code, with a search for lower electronic states, 2 runs (141 to 158 atoms): 843 to 1,142 s each on 16 vCPUs (AMD EPYC).", "optB88-vdW single points on 7 structures in the DFT code, with a search for lower electronic states, 2 runs (141 to 158 atoms): 720 to 1,264 s each on 16 vCPUs (AMD EPYC).", "HSE06-D3(BJ) single points on 7 structures in the DFT code, with a search for lower electronic states, 2 runs (141 to 158 atoms): 138 to 239 s each on one H200.", "r²SCAN+rVV10 force constants by finite differences in the DFT code, 4 runs (135 to 158 atoms): 291 to 2,147 s each on 16 vCPUs (AMD EPYC, Intel Xeon).", "r²SCAN+rVV10 force constants by finite differences in the DFT code (6 atoms): 446 s on 8 vCPUs (AMD EPYC).", "HSE06-D3(BJ) single point, with a search for lower electronic states (135 atoms): 17 s on one H100.", "HSE06-D3(BJ) single point, with a search for lower electronic states (141 atoms): 648 s on 16 vCPUs (AMD EPYC)."]}